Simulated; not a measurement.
{"formula": "Na3MnRh3O8", "space_group": "R-3m", "property": "effective masses", "method": {"name": "r²SCAN+U without spin–orbit coupling or phonons, as the bare bands' conductivity masses, averaged over each edge's carriers at 300 K", "program": "The DFT code and BoltzTraP2 26.3.1"}, "notes": ["A carrier's mass is the harmonic mean over directions.", "The distance to the next band is the least at one k-point, among the states within 0.1 eV of the edge.", "The masses are averaged over magnetic domains.", "The moments are held in their order, which a real crystal may have lost at 300 K. Another order, even of nearly the same energy, can halve or double a heavy mass.", "These masses can depend strongly on the U, and with the same U two codes differed by a quarter in one of our tests. Real carriers in such a crystal may hop as small polarons, which are left out.", "The remaining notes are on the crystal's structure and ground state.", "In our tests on oxides, the gap in r²SCAN with a U missed measured ones by 0.5 eV on average, and was about as often too wide as too narrow.", "r²SCAN+U can choose the wrong magnetic order, or give one to a crystal that really has none."], "caution": "Some of these results are doubtful; see the notes after them.", "structure": {"cell": {"a": 6.054, "c": 15.956}, "sites": [["Na", "9d", 0.5, 0, 0.5], ["Mn", "3a", 0, 0, 0], ["Rh", "9e", 0.5, 0, 0], ["O", "6c", 0, 0, 0.2664], ["O", "18h", 0.1567, 0.8433, 0.0636]], "relaxed_in": "r²SCAN+U (U = 1.7 eV on Mn)", "starting_structure": "a calculated one from the Alexandria database"}, "values": {"electron_mass_mₑ": 2.6, "electron_masses_by_direction_mₑ": {"in the ab plane": 2.5, "along c": 2.8}, "electron_density_of_states_mass_mₑ": 2.6, "effective_density_of_conduction_states_at_300_K_per_cm3": 1.1e+20, "distance_to_the_next_conduction_band_of_its_spin_eV": 0.09, "hole_mass_mₑ": 4.3, "hole_masses_by_direction_mₑ": {"in the ab plane": 3.6, "along c": 6.8}, "hole_density_of_states_mass_mₑ": 6.6, "effective_density_of_valence_states_at_300_K_per_cm3": 4.3e+20, "distance_to_the_next_valence_band_of_its_spin_eV": 0.0}, "ground_state": {"method": "r²SCAN+U", "program": "dft", "energy_above_hull_meV_per_atom": 5, "magnetic_order": "antiferromagnetic"}, "notes_on_the_results": {"notes": ["The gap of these bands, 1.16 eV, is well under HSE06's, 2.47, but HSE06 can overstate the gaps of such compounds, so either may be the nearer.", "The magnetic cell is twice as large as the crystal's primitive cell. That folds the bands, so the next band can be the same one, brought from another wavevector."], "on_the_method": {"known_error": "We have no test on magnets or on bands as narrow as its holes', whose masses depend strongly on the functional and the U, and whose real carriers often hop as small polarons."}}, "run_times": {"this_property": ["r²SCAN+U single point with band energies, 5 runs (30 atoms, 108 k-points, spin-polarised): from 43 s (bands at 53 k-points) to 2.3 min (bands at 320 k-points) on 16 vCPUs (Intel Xeon), summing to 7.5 min.", "BoltzTraP2, band interpolation and Boltzmann transport (30 atoms, 22 bands, 415 irreducible k-points): 11 s on 4 vCPUs (AMD EPYC).", "Together these used 2.0 vCPU-hours."]}}